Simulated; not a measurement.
{"series": "Al(N(CH3)2)(C2H5)* → Al(C2H5)* + N(CH3)2*, on the clean faces of conductors", "what_changes": "the face", "about": "These values are gathered from the members' own records, and the series may have further members that aren't given here. A pair of members is compared in the methods that have both. The methods disagree on it if two put it in opposite orders, each by more than any stated margin, and it's otherwise too close to tell if one is within that margin. Signs are counted likewise. A percentage is null where the mean size is within the margin. Agreement between methods doesn't show that they're right.", "quantities": [{"quantity": "the reaction's energy, in eV", "methods_and_checks": ["Plane-wave PAW DFT. rev-vdW-DF2 made the structures and vibrations, from starts that learned potentials proposed, and r²SCAN+rVV10, optB88-vdW and RPBE are single points on those structures. optB88-vdW is close kin to rev-vdW-DF2, so their agreement shows little, and RPBE has no dispersion, so it binds large fragments too weakly. A star marks what is adsorbed. Each fragment is alone in its cell on a clean face, where a film that grows is crowded and rough. Energies are electronic, with no zero-point energy unless they say so. Against 9 binding energies of H, O and small molecules on Ru, Rh and Ir, derived from measurements, the mean absolute error was 0.33 eV (29% of the mean size) in rev-vdW-DF2, 0.49 (43%) in r²SCAN+rVV10, 0.33 (29%) in optB88-vdW and 0.29 (25%) in RPBE. In rev-vdW-DF2, all of them were too strong. RPBE's error is mostly that of NH₃ and two alkanes, which it binds too weakly or not at all. In rev-vdW-DF2, 7 differences between them of over 0.2 eV (0.61 on average) were 25% off, and 100% had the right sign. So rev-vdW-DF2 missed our pass mark (0.2 eV and 25%, with differences under 50% off and 85% right in sign). Trends between faces are barely tested. No measured case had a halogen, a precursor or a large ligand, or was on Mo or a compound. In all 26 whole reactions that were checked against tabulated enthalpies (of metal halides, carbonyls and RuO₄), all four methods put the way from the gaseous precursor to the film too far uphill, by a mean 1.6 to 1.9 eV a molecule (47% to 57% of the mean size). Their spread doesn't show this error, and how it's shared among the steps is unknown."], "members": [{"member": "Al₃Sc(111)", "rev-vdW-DF2": 0.38, "r²SCAN+rVV10": 0.32, "optB88-vdW": 0.4, "RPBE": 0.3}, {"member": "Al₃Ta(110)", "rev-vdW-DF2": 0.52, "r²SCAN+rVV10": 0.59, "optB88-vdW": 0.54, "RPBE": 0.38}, {"member": "Al₃Ti(110)", "rev-vdW-DF2": 0.25, "r²SCAN+rVV10": 0.26, "optB88-vdW": 0.28, "RPBE": 0.11}, {"member": "D0₂₃-ZrAl₃(110)", "rev-vdW-DF2": -0.08, "r²SCAN+rVV10": -0.17, "optB88-vdW": -0.03, "RPBE": -0.25}, {"member": "γ-TiAl(110)", "rev-vdW-DF2": 0.2, "r²SCAN+rVV10": 0.24, "optB88-vdW": 0.23, "RPBE": 0.14}], "agreement": {"margin": 0.05, "all methods but RPBE": {"on_each_member's_sign": {"agree": 4, "disagree": 0, "too_close_to_tell": 1}, "on_each_pair's_order": {"agree": 9, "disagree": 0, "too_close_to_tell": 1}}, "all methods": {"on_each_member's_sign": {"agree": 4, "disagree": 0, "too_close_to_tell": 1}, "on_each_pair's_order": {"agree": 9, "disagree": 0, "too_close_to_tell": 1}}, "r²SCAN+rVV10 against rev-vdW-DF2": {"on_each_member's_sign": {"agree": 5, "disagree": 0}, "on_each_pair's_order": {"agree": 9, "disagree": 0, "too_close_to_tell": 1}, "mean_difference": -0.006, "mean_absolute_difference_as_percent_of_the_mean_size": 18.9, "mean_absolute_difference_in_changes_between_members_as_percent_of_their_mean_size": 30.4}, "optB88-vdW against rev-vdW-DF2": {"on_each_member's_sign": {"agree": 4, "disagree": 0, "too_close_to_tell": 1}, "on_each_pair's_order": {"agree": 9, "disagree": 0, "too_close_to_tell": 1}, "mean_difference": 0.03, "mean_absolute_difference_as_percent_of_the_mean_size": 10.5, "mean_absolute_difference_in_changes_between_members_as_percent_of_their_mean_size": 5.1}, "RPBE against rev-vdW-DF2": {"on_each_member's_sign": {"agree": 5, "disagree": 0}, "on_each_pair's_order": {"agree": 9, "disagree": 0, "too_close_to_tell": 1}, "mean_difference": -0.118, "mean_absolute_difference_as_percent_of_the_mean_size": 41.3, "mean_absolute_difference_in_changes_between_members_as_percent_of_their_mean_size": 20.3}}}, {"quantity": "the barrier, as the rise from the reactants to the highest of them, the top and the products, in eV", "methods_and_checks": ["Plane-wave PAW DFT. rev-vdW-DF2 made the structures and vibrations, from starts that learned potentials proposed, and r²SCAN+rVV10, optB88-vdW and RPBE are single points on those structures. optB88-vdW is close kin to rev-vdW-DF2, so their agreement shows little, and RPBE has no dispersion, so it binds large fragments too weakly. A star marks what is adsorbed. Each fragment is alone in its cell on a clean face, where a film that grows is crowded and rough. Energies are electronic, with no zero-point energy unless they say so. Against 15 barriers of small molecules on Ru, Rh, Ir and NiAl, derived from measurements (three are those of functionals that match molecular beams, one of them RPBE), the mean absolute error was 0.41 eV (46% of the mean size) in rev-vdW-DF2, 0.50 (55%) in r²SCAN+rVV10, 0.35 (39%) in optB88-vdW and 0.16 (18%) in RPBE. On average rev-vdW-DF2 put the 7 from the gas 0.56 eV (77%) too low, the 5 splittings on the surface 0.29 eV (31%) too low and the 3 recombinations 0.28 eV (22%) too high. In rev-vdW-DF2, 29 differences between them of over 0.2 eV (0.87 on average) were 58% off, and 86% had the right sign. So rev-vdW-DF2 missed our pass mark (0.2 eV and 25%, with differences under 50% off and 85% right in sign). RPBE met it. Trends between faces are barely tested. No measured case had a halogen, a precursor or a large ligand, or was on Mo or a silicide. In all 26 whole reactions that were checked against tabulated enthalpies (of metal halides, carbonyls and RuO₄), all four methods put the way from the gaseous precursor to the film too far uphill, by a mean 1.6 to 1.9 eV a molecule (47% to 57% of the mean size). Their spread doesn't show this error, and how it's shared among the steps is unknown."], "members": [{"member": "Al₃Sc(111)", "note": "On a rigid slab the saddle has no imaginary mode, so its lowest one is left out of the rates.", "rev-vdW-DF2": 0.72, "r²SCAN+rVV10": 0.75, "optB88-vdW": 0.72, "RPBE": 0.56}, {"member": "Al₃Ta(110)", "rev-vdW-DF2": 0.94, "r²SCAN+rVV10": 1.03, "optB88-vdW": 0.95, "RPBE": 0.85}, {"member": "Al₃Ti(110)", "rev-vdW-DF2": 0.78, "r²SCAN+rVV10": 0.85, "optB88-vdW": 0.79, "RPBE": 0.69}, {"member": "D0₂₃-ZrAl₃(110)", "rev-vdW-DF2": 0.72, "r²SCAN+rVV10": 0.78, "optB88-vdW": 0.73, "RPBE": 0.56}, {"member": "γ-TiAl(110)", "rev-vdW-DF2": 0.72, "r²SCAN+rVV10": 0.8, "optB88-vdW": 0.72, "RPBE": 0.62}], "agreement": {"margin": 0.05, "all methods but RPBE": {"on_each_member's_sign": {"agree": 5, "disagree": 0}, "on_each_pair's_order": {"agree": 6, "disagree": 0, "too_close_to_tell": 4}}, "all methods": {"on_each_member's_sign": {"agree": 5, "disagree": 0}, "on_each_pair's_order": {"agree": 6, "disagree": 0, "too_close_to_tell": 4}}, "r²SCAN+rVV10 against rev-vdW-DF2": {"on_each_member's_sign": {"agree": 5, "disagree": 0}, "on_each_pair's_order": {"agree": 6, "disagree": 0, "too_close_to_tell": 4}, "mean_difference": 0.066, "mean_absolute_difference_as_percent_of_the_mean_size": 8.5, "mean_absolute_difference_in_changes_between_members_as_percent_of_their_mean_size": 28.0}, "optB88-vdW against rev-vdW-DF2": {"on_each_member's_sign": {"agree": 5, "disagree": 0}, "on_each_pair's_order": {"agree": 7, "disagree": 0, "too_close_to_tell": 3}, "mean_difference": 0.006, "mean_absolute_difference_as_percent_of_the_mean_size": 0.8, "mean_absolute_difference_in_changes_between_members_as_percent_of_their_mean_size": 6.0}, "RPBE against rev-vdW-DF2": {"on_each_member's_sign": {"agree": 5, "disagree": 0}, "on_each_pair's_order": {"agree": 7, "disagree": 0, "too_close_to_tell": 3}, "mean_difference": -0.12, "mean_absolute_difference_as_percent_of_the_mean_size": 15.5, "mean_absolute_difference_in_changes_between_members_as_percent_of_their_mean_size": 42.0}}}]}